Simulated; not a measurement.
{"series": "Si on Al in AlAs", "what_changes": "the dopant's concentration, and with it the shape of its ordered array", "about": "These values are gathered from the members' own records, and the series may have further members that aren't given here. A pair of members is compared in the methods that have both. The methods disagree on it if two put it in opposite orders, each by more than any stated margin, and it's otherwise too close to tell if one is within that margin. Signs are counted likewise. A percentage is null where the mean size is within the margin. Agreement between methods doesn't show that they're right.", "quantities": [{"quantity": "free electrons for each dopant, with holes negative", "methods_and_checks": ["Plane-wave PAW calculations in VASP 6.6.1 (our patched build) of ordered supercells with the undoped lattice, on r²SCAN's structures (with rVV10 in a layered host), with no spin–orbit coupling. Our own script unfolds their bands onto the host's."], "members": [{"member": "1.56% of the Al sites (3.4×10²⁰ cm⁻³)", "HSE06": 1.0, "r²SCAN": 1.0, "TASK": 1.0, "LAK": 1.0}, {"member": "3.12% of the Al sites (6.8×10²⁰ cm⁻³)", "HSE06": 1.0, "r²SCAN": 1.0, "TASK": 1.0, "LAK": 1.0}, {"member": "6.25% of the Al sites (1.4×10²¹ cm⁻³)", "note": "In HSE06, r²SCAN, TASK and LAK its effect on the Fermi level is uncertain.", "HSE06": 1.0, "r²SCAN": 1.0, "TASK": 1.0, "LAK": 1.0}], "agreement": {"margin": 0.15, "all methods": {"on_each_member's_sign": {"agree": 3, "disagree": 0}, "on_each_pair's_order": {"agree": 0, "disagree": 0, "too_close_to_tell": 3}}, "r²SCAN against HSE06": {"on_each_member's_sign": {"agree": 3, "disagree": 0}, "on_each_pair's_order": {"agree": 0, "disagree": 0, "too_close_to_tell": 3}, "mean_difference": 0.0, "mean_absolute_difference_as_percent_of_the_mean_size": 0.0, "mean_absolute_difference_in_changes_between_members_as_percent_of_their_mean_size": null}, "TASK against HSE06": {"on_each_member's_sign": {"agree": 3, "disagree": 0}, "on_each_pair's_order": {"agree": 0, "disagree": 0, "too_close_to_tell": 3}, "mean_difference": 0.0, "mean_absolute_difference_as_percent_of_the_mean_size": 0.0, "mean_absolute_difference_in_changes_between_members_as_percent_of_their_mean_size": null}, "LAK against HSE06": {"on_each_member's_sign": {"agree": 3, "disagree": 0}, "on_each_pair's_order": {"agree": 0, "disagree": 0, "too_close_to_tell": 3}, "mean_difference": 0.0, "mean_absolute_difference_as_percent_of_the_mean_size": 0.0, "mean_absolute_difference_in_changes_between_members_as_percent_of_their_mean_size": null}}}, {"quantity": "the change in the gap between the host's band edges, at the undoped lattice, in eV", "methods_and_checks": ["Plane-wave PAW calculations in VASP 6.6.1 (our patched build) of ordered supercells with the undoped lattice, on r²SCAN's structures (with rVV10 in a layered host), with no spin–orbit coupling. Our own script unfolds their bands onto the host's. None of these functionals has the carriers' dynamical screening, which narrows a real doped crystal's gap, and only the hybrid has part of their exchange. The gap's narrowing by carriers missed our check: for Si in β-Ga₂O₃ and Zn in GaAs, HSE06 gave only about 12% of that inferred from measurements, and the meta-GGAs about 5%. For 11 isovalent dopants in tetrahedral hosts and In₂O₃, HSE06's change of gap, with the lattice free, always had the measured sign, and a median error of 0.02 eV, or 18% (15 to 34% in the meta-GGAs). It missed our check on the differences between one host's dopants. The array's shape matters. For 147 dopants in two shapes of cell, scaled to one concentration, r²SCAN's change of gap differed by a median of 0.012 eV (28% of it), and for one in ten by over 0.04 eV, or more than its own size. The edges are the host's own, at Γ and at X, and each is the mean of any states that the dopant splits, at one k-point of the cell. Its own states, a split-off one or another valley may lie further into the gap."], "members": [{"member": "1.56% of the Al sites (3.4×10²⁰ cm⁻³)", "HSE06": -0.033, "r²SCAN": -0.023, "TASK": -0.047, "LAK": -0.024}, {"member": "3.12% of the Al sites (6.8×10²⁰ cm⁻³)", "HSE06": -0.033, "r²SCAN": -0.026, "TASK": -0.066, "LAK": -0.028}, {"member": "6.25% of the Al sites (1.4×10²¹ cm⁻³)", "note": "In HSE06, r²SCAN, TASK and LAK its effect on the Fermi level is uncertain.", "HSE06": -0.066, "r²SCAN": -0.034, "TASK": -0.103, "LAK": -0.036}], "agreement": {"margin": 0.01, "all methods": {"on_each_member's_sign": {"agree": 3, "disagree": 0}, "on_each_pair's_order": {"agree": 1, "disagree": 0, "too_close_to_tell": 2}}, "r²SCAN against HSE06": {"on_each_member's_sign": {"agree": 3, "disagree": 0}, "on_each_pair's_order": {"agree": 1, "disagree": 0, "too_close_to_tell": 2}, "mean_difference": 0.0163, "mean_absolute_difference_as_percent_of_the_mean_size": 37.1, "mean_absolute_difference_in_changes_between_members_as_percent_of_their_mean_size": 75.8}, "TASK against HSE06": {"on_each_member's_sign": {"agree": 3, "disagree": 0}, "on_each_pair's_order": {"agree": 2, "disagree": 0, "too_close_to_tell": 1}, "mean_difference": -0.028, "mean_absolute_difference_as_percent_of_the_mean_size": 63.6, "mean_absolute_difference_in_changes_between_members_as_percent_of_their_mean_size": 69.7}, "LAK against HSE06": {"on_each_member's_sign": {"agree": 3, "disagree": 0}, "on_each_pair's_order": {"agree": 1, "disagree": 0, "too_close_to_tell": 2}, "mean_difference": 0.0147, "mean_absolute_difference_as_percent_of_the_mean_size": 33.3, "mean_absolute_difference_in_changes_between_members_as_percent_of_their_mean_size": 75.8}}}, {"quantity": "the change in the gap once the lattice is free, in eV", "methods_and_checks": ["Plane-wave PAW calculations in VASP 6.6.1 (our patched build) of ordered supercells with the undoped lattice, on r²SCAN's structures (with rVV10 in a layered host), with no spin–orbit coupling. Our own script unfolds their bands onto the host's. None of these functionals has the carriers' dynamical screening, which narrows a real doped crystal's gap, and only the hybrid has part of their exchange. The gap's narrowing by carriers missed our check: for Si in β-Ga₂O₃ and Zn in GaAs, HSE06 gave only about 12% of that inferred from measurements, and the meta-GGAs about 5%. For 11 isovalent dopants in tetrahedral hosts and In₂O₃, HSE06's change of gap, with the lattice free, always had the measured sign, and a median error of 0.02 eV, or 18% (15 to 34% in the meta-GGAs). It missed our check on the differences between one host's dopants. The array's shape matters. For 147 dopants in two shapes of cell, scaled to one concentration, r²SCAN's change of gap differed by a median of 0.012 eV (28% of it), and for one in ten by over 0.04 eV, or more than its own size. The edges are the host's own, at Γ and at X, and each is the mean of any states that the dopant splits, at one k-point of the cell. Its own states, a split-off one or another valley may lie further into the gap. To that is added the undoped host's change of gap, in r²SCAN, under the strain that would free the doped cell."], "members": [{"member": "1.56% of the Al sites (3.4×10²⁰ cm⁻³)", "HSE06": -0.036, "r²SCAN": -0.026, "TASK": -0.051, "LAK": -0.027}, {"member": "3.12% of the Al sites (6.8×10²⁰ cm⁻³)", "HSE06": -0.038, "r²SCAN": -0.031, "TASK": -0.072, "LAK": -0.033}, {"member": "6.25% of the Al sites (1.4×10²¹ cm⁻³)", "note": "In HSE06, r²SCAN, TASK and LAK its effect on the Fermi level is uncertain.", "HSE06": -0.076, "r²SCAN": -0.044, "TASK": -0.112, "LAK": -0.046}], "agreement": {"margin": 0.01, "all methods": {"on_each_member's_sign": {"agree": 3, "disagree": 0}, "on_each_pair's_order": {"agree": 2, "disagree": 0, "too_close_to_tell": 1}}, "r²SCAN against HSE06": {"on_each_member's_sign": {"agree": 3, "disagree": 0}, "on_each_pair's_order": {"agree": 2, "disagree": 0, "too_close_to_tell": 1}, "mean_difference": 0.0163, "mean_absolute_difference_as_percent_of_the_mean_size": 32.7, "mean_absolute_difference_in_changes_between_members_as_percent_of_their_mean_size": 62.5}, "TASK against HSE06": {"on_each_member's_sign": {"agree": 3, "disagree": 0}, "on_each_pair's_order": {"agree": 2, "disagree": 0, "too_close_to_tell": 1}, "mean_difference": -0.0283, "mean_absolute_difference_as_percent_of_the_mean_size": 56.7, "mean_absolute_difference_in_changes_between_members_as_percent_of_their_mean_size": 52.5}, "LAK against HSE06": {"on_each_member's_sign": {"agree": 3, "disagree": 0}, "on_each_pair's_order": {"agree": 2, "disagree": 0, "too_close_to_tell": 1}, "mean_difference": 0.0147, "mean_absolute_difference_as_percent_of_the_mean_size": 29.3, "mean_absolute_difference_in_changes_between_members_as_percent_of_their_mean_size": 62.5}}}, {"quantity": "the Fermi level's depth into the conduction band, in eV", "methods_and_checks": ["Plane-wave PAW calculations in VASP 6.6.1 (our patched build) of ordered supercells with the undoped lattice, on r²SCAN's structures (with rVV10 in a layered host), with no spin–orbit coupling. Our own script unfolds their bands onto the host's. The rise of the absorption edge, or of the Fermi level over the valence edge, missed our check: for 10 donors in oxides and GaN, HSE06's was always above the measured one, by a median of 0.24 eV, or 82%, and the meta-GGAs' by 0.23 to 0.29 eV. It had the right order in 39 of the 41 pairs of one lab's samples that differ by over 0.05 eV. Between two shapes of cell, for 120 donors and acceptors in r²SCAN, the dopant's effect on the Fermi level differed by a median of 0.006 eV (2% of its depth), and for one in ten by over 0.04 eV (9%). Its effect on the mass differed by under 4% of the mass for nine in ten."], "members": [{"member": "1.56% of the Al sites (3.4×10²⁰ cm⁻³)", "HSE06": 0.21, "r²SCAN": 0.198, "TASK": 0.206, "LAK": 0.172}, {"member": "3.12% of the Al sites (6.8×10²⁰ cm⁻³)", "HSE06": 0.308, "r²SCAN": 0.289, "TASK": 0.305, "LAK": 0.253}, {"member": "6.25% of the Al sites (1.4×10²¹ cm⁻³)", "note": "In HSE06, r²SCAN, TASK and LAK its effect on the Fermi level is uncertain.", "HSE06": 0.431, "r²SCAN": 0.403, "TASK": 0.428, "LAK": 0.353}], "agreement": {"margin": 0.03, "all methods": {"on_each_member's_sign": {"agree": 3, "disagree": 0}, "on_each_pair's_order": {"agree": 3, "disagree": 0}}, "r²SCAN against HSE06": {"on_each_member's_sign": {"agree": 3, "disagree": 0}, "on_each_pair's_order": {"agree": 3, "disagree": 0}, "mean_difference": -0.0197, "mean_absolute_difference_as_percent_of_the_mean_size": 6.2, "mean_absolute_difference_in_changes_between_members_as_percent_of_their_mean_size": 7.2}, "TASK against HSE06": {"on_each_member's_sign": {"agree": 3, "disagree": 0}, "on_each_pair's_order": {"agree": 3, "disagree": 0}, "mean_difference": -0.00333, "mean_absolute_difference_as_percent_of_the_mean_size": 1.1, "mean_absolute_difference_in_changes_between_members_as_percent_of_their_mean_size": 0.5}, "LAK against HSE06": {"on_each_member's_sign": {"agree": 3, "disagree": 0}, "on_each_pair's_order": {"agree": 3, "disagree": 0}, "mean_difference": -0.057, "mean_absolute_difference_as_percent_of_the_mean_size": 18.0, "mean_absolute_difference_in_changes_between_members_as_percent_of_their_mean_size": 18.1}}}, {"quantity": "the electrons' optical mass, in free electron masses", "methods_and_checks": ["Plane-wave PAW calculations in VASP 6.6.1 (our patched build) of ordered supercells with the undoped lattice, on r²SCAN's structures (with rVV10 in a layered host), with no spin–orbit coupling. Our own script unfolds their bands onto the host's. The masses missed our check against measured plasma energies: for 10 pairs of host and dopant, HSE06's median error was 32%, and the meta-GGAs' 19 to 34%. In HSE06, Mo in In₂O₃ got no mass, and counts as a miss. P in Ge was within 1%, Sn in In₂O₃ about 10% too light, C in GaAs 45% too heavy, and Nb in SrTiO₃ 65% too light. Two labs' masses for Al in ZnO themselves differ by a factor of 1.8. Between two shapes of cell, for 120 donors and acceptors in r²SCAN, the dopant's effect on the Fermi level differed by a median of 0.006 eV (2% of its depth), and for one in ten by over 0.04 eV (9%). Its effect on the mass differed by under 4% of the mass for nine in ten."], "members": [{"member": "1.56% of the Al sites (3.4×10²⁰ cm⁻³)", "HSE06": 0.375, "r²SCAN": 0.393, "TASK": 0.386, "LAK": 0.427}, {"member": "3.12% of the Al sites (6.8×10²⁰ cm⁻³)", "HSE06": 0.423, "r²SCAN": 0.451, "TASK": 0.444, "LAK": 0.486}, {"member": "6.25% of the Al sites (1.4×10²¹ cm⁻³)", "note": "In HSE06, r²SCAN, TASK and LAK its effect on the Fermi level is uncertain.", "HSE06": 0.465, "r²SCAN": 0.5, "TASK": 0.481, "LAK": 0.534}], "agreement": {"margin": 0.04, "all methods": {"on_each_member's_sign": {"agree": 3, "disagree": 0}, "on_each_pair's_order": {"agree": 2, "disagree": 0, "too_close_to_tell": 1}}, "r²SCAN against HSE06": {"on_each_member's_sign": {"agree": 3, "disagree": 0}, "on_each_pair's_order": {"agree": 3, "disagree": 0}, "mean_difference": 0.027, "mean_absolute_difference_as_percent_of_the_mean_size": 6.4, "mean_absolute_difference_in_changes_between_members_as_percent_of_their_mean_size": 18.9}, "TASK against HSE06": {"on_each_member's_sign": {"agree": 3, "disagree": 0}, "on_each_pair's_order": {"agree": 2, "disagree": 0, "too_close_to_tell": 1}, "mean_difference": 0.016, "mean_absolute_difference_as_percent_of_the_mean_size": 3.8, "mean_absolute_difference_in_changes_between_members_as_percent_of_their_mean_size": 11.1}, "LAK against HSE06": {"on_each_member's_sign": {"agree": 3, "disagree": 0}, "on_each_pair's_order": {"agree": 3, "disagree": 0}, "mean_difference": 0.0613, "mean_absolute_difference_as_percent_of_the_mean_size": 14.6, "mean_absolute_difference_in_changes_between_members_as_percent_of_their_mean_size": 18.9}}}, {"quantity": "the electrons' optical mass over that of the undoped host's rigid bands with as many, less one, in %", "methods_and_checks": ["Plane-wave PAW calculations in VASP 6.6.1 (our patched build) of ordered supercells with the undoped lattice, on r²SCAN's structures (with rVV10 in a layered host), with no spin–orbit coupling. Our own script unfolds their bands onto the host's. Between two shapes of cell, for 120 donors and acceptors in r²SCAN, the dopant's effect on the Fermi level differed by a median of 0.006 eV (2% of its depth), and for one in ten by over 0.04 eV (9%). Its effect on the mass differed by under 4% of the mass for nine in ten."], "members": [{"member": "1.56% of the Al sites (3.4×10²⁰ cm⁻³)", "HSE06": 3.0, "r²SCAN": 5.0, "TASK": 7.0, "LAK": 6.0}, {"member": "3.12% of the Al sites (6.8×10²⁰ cm⁻³)", "HSE06": 7.0, "r²SCAN": 11.0, "TASK": 15.0, "LAK": 13.0}, {"member": "6.25% of the Al sites (1.4×10²¹ cm⁻³)", "note": "In HSE06, r²SCAN, TASK and LAK its effect on the Fermi level is uncertain.", "HSE06": 9.0, "r²SCAN": 14.0, "TASK": 15.0, "LAK": 16.0}], "agreement": {"margin": 8.0, "all methods": {"on_each_member's_sign": {"agree": 1, "disagree": 0, "too_close_to_tell": 2}, "on_each_pair's_order": {"agree": 0, "disagree": 0, "too_close_to_tell": 3}}, "r²SCAN against HSE06": {"on_each_member's_sign": {"agree": 1, "disagree": 0, "too_close_to_tell": 2}, "on_each_pair's_order": {"agree": 0, "disagree": 0, "too_close_to_tell": 3}, "mean_difference": 3.67, "mean_absolute_difference_as_percent_of_the_mean_size": null, "mean_absolute_difference_in_changes_between_members_as_percent_of_their_mean_size": null}, "TASK against HSE06": {"on_each_member's_sign": {"agree": 1, "disagree": 0, "too_close_to_tell": 2}, "on_each_pair's_order": {"agree": 0, "disagree": 0, "too_close_to_tell": 3}, "mean_difference": 6.0, "mean_absolute_difference_as_percent_of_the_mean_size": null, "mean_absolute_difference_in_changes_between_members_as_percent_of_their_mean_size": null}, "LAK against HSE06": {"on_each_member's_sign": {"agree": 1, "disagree": 0, "too_close_to_tell": 2}, "on_each_pair's_order": {"agree": 0, "disagree": 0, "too_close_to_tell": 3}, "mean_difference": 5.33, "mean_absolute_difference_as_percent_of_the_mean_size": null, "mean_absolute_difference_in_changes_between_members_as_percent_of_their_mean_size": null}}}, {"quantity": "the lattice's mean linear strain over the dopants' density, in Å³", "methods_and_checks": ["r²SCAN in VASP 6.6.1 (our patched build): the stress of an ordered supercell, relaxed at the undoped lattice, over the host's stiffness. Against measured lattices, for 17 dopants in Si, Ge, diamond, GaAs, GaSb and two oxides, the median error in the strain over the dopants' density was 0.25 Å³, or 9%, with every sign right, which passed our check. In those oxides, Nb's in SrTiO₃ was 1% too large, and Sn's in In₂O₃ 37% too small. It has no layered host."], "members": [{"member": "1.56% of the Al sites (3.4×10²⁰ cm⁻³)", "r²SCAN": -1.99}, {"member": "3.12% of the Al sites (6.8×10²⁰ cm⁻³)", "r²SCAN": -1.75}, {"member": "6.25% of the Al sites (1.4×10²¹ cm⁻³)", "note": "In HSE06, r²SCAN, TASK and LAK its effect on the Fermi level is uncertain.", "r²SCAN": -1.52}]}]}